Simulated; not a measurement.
{"formula": "TaVIr2Ge2", "space_group": "Pm", "property": "orbital make-up of the electronic states", "method": {"name": "r²SCAN, with Löwdin's projections of the states", "program": "our DFT code", "known_error": "In our tests on 61 crystals, our DFT code and VASP agreed within 0.05 eV on a centre and 1 point on a share nine times in ten, but another choice of orbitals often changes a share by 10 to 60% of itself, and typically moves a centre by 0.1 eV, or by 0.3 for an early metal's d and 0.7 for a metal's p."}, "notes": ["Our DFT code projects the states on free atoms' orbitals, made orthogonal by Löwdin's method, and our own script averages over energy, so counts and shares are approximate.", "A shell's centre is the mean energy of the middle 80% of its filled states, over all its element's atoms, and its marks are the means around their 10% and 90% points. Its count includes its share of the bonds, so a formally empty shell has one too.", "Energies are from the valence-band top, and states are counted down to −12 eV, or −17 for Ta 5d, V 3d, Ge 4s and Ge 4p. A shell may have gaps between its marks, so its centre is a mean and needn't be a level. Weight in a distant band can pull a mark far out, and the centre too.", "The shares of the highest filled and the lowest empty state are means over any states that are degenerate with them. Those within 0.3 eV can differ, since a flatter band nearby can outweigh that state.", "The rest of the states lies in shells that aren't named, such as most elements' outer s, or in no orbital, as between the atoms. Most metals' empty p shells aren't projected on, so their neighbours' counts and shares take in part of that weight.", "These states are calculated without spin–orbit coupling, which would split Ir 5d and Ta 5d.", "The remaining notes are on the crystal's structure and ground state.", "In an intermetallic compound, boride, carbide or silicide of a transition metal, the gap in r²SCAN can be too wide as well as too narrow."], "structure": {"cell": {"a": 8.334, "b": 4.172, "c": 12.498, "beta": 109.47}, "sites": [["Ta", "1a", 0, 0, 0], ["Ta", "1a", 0.2452, 0, 0.4964], ["Ta", "1a", 0.4964, 0, 0.999], ["Ta", "1b", 0.6228, 0.5, 0.7462], ["V", "1a", 0.7473, 0, 0.4948], ["V", "1b", 0.1193, 0.5, 0.7448], ["V", "1b", 0.3747, 0.5, 0.25], ["V", "1b", 0.8715, 0.5, 0.2489], ["Ir", "1a", 0.1813, 0, 0.8684], ["Ir", "1a", 0.4389, 0, 0.372], ["Ir", "1a", 0.6865, 0, 0.8736], ["Ir", "1a", 0.9288, 0, 0.3699], ["Ir", "1b", 0.0645, 0.5, 0.129], ["Ir", "1b", 0.3046, 0.5, 0.6234], ["Ir", "1b", 0.5606, 0.5, 0.1274], ["Ir", "1b", 0.8116, 0.5, 0.6178], ["Ge", "1a", 0.1246, 0, 0.2508], ["Ge", "1a", 0.3701, 0, 0.7476], ["Ge", "1a", 0.6217, 0, 0.2486], ["Ge", "1a", 0.8723, 0, 0.7425], ["Ge", "1b", 0.2465, 0.5, 0.9974], ["Ge", "1b", 0.499, 0.5, 0.4959], ["Ge", "1b", 0.7504, 0.5, 0.0027], ["Ge", "1b", 0.9927, 0.5, 0.4933]], "relaxed_in": "r²SCAN", "starting_structure": "a calculated one from the Open Quantum Materials Database"}, "values": {"filled_shells": {"Ta 5d": {"electrons_per_atom": 3.8, "centre_eV": -2.63, "lower_mark_eV": -6.1, "upper_mark_eV": -0.5}, "V 3d": {"electrons_per_atom": 3.8, "centre_eV": -1.67, "lower_mark_eV": -4.5, "upper_mark_eV": -0.4}, "Ir 5d": {"electrons_per_atom": 7.9, "centre_eV": -3.42, "lower_mark_eV": -5.1, "upper_mark_eV": -1.7}, "Ge 4s": {"electrons_per_atom": 1.4, "centre_eV": -9.07, "lower_mark_eV": -10.3, "upper_mark_eV": -3.5}, "Ge 4p": {"electrons_per_atom": 3.1, "centre_eV": -3.36, "lower_mark_eV": -5.8, "upper_mark_eV": -0.6}}, "shares_within_0.3_eV_of_the_valence_band_top_percent": {"Ir 5d": 29, "V 3d": 25, "Ge 4p": 21, "Ta 5d": 18, "the rest": 7}, "shares_within_0.3_eV_of_the_conduction_band_bottom_percent": {"V 3d": 74, "Ta 5d": 17, "Ge 4p": 4, "Ir 5d": 2, "the rest": 2}, "shares_of_the_highest_filled_state_percent": {"Ir 5d": 34, "V 3d": 26, "Ge 4p": 17, "Ta 5d": 16, "the rest": 7}, "shares_of_the_lowest_empty_state_percent": {"V 3d": 81, "Ta 5d": 17, "the rest": 2}}, "ground_state": {"method": "r²SCAN", "program": "our DFT code", "energy_above_hull_meV_per_atom": 12, "magnetic_order": "none"}, "run_times": {"this_property": ["Our DFT code, r²SCAN single point with density of states (24 atoms, 84 k-points, 455-point k-mesh for the density of states): 3.4 min on 16 vCPUs (AMD EPYC)."]}}